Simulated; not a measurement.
{"formula": "NaYTe4O10", "space_group": "P4_2/nbc", "property": "each d shell's own U and V, and the gap and moments with them", "method": {"name": "linear response for U and V in r²SCAN, starting from the crystal as relaxed in r²SCAN", "program": "dft", "settings": {"element": "Y"}, "run_in": "r²SCAN+U+V", "as_run": ["The DFT code calculated U and V by linear response in r²SCAN, without spin and with no atom moved, and repeated that until they were self-consistent."], "by_quantity": ["band gap: r²SCAN with its own U and V"], "in_general": "U, the repulsion within a d shell, and V, that with the ligands' p shells, come from their occupations' response to shifted levels, self-consistently in r²SCAN, on the ground state's structure and magnetic order. A U belongs to its functional and orbitals, here the 2+ ions'. Gaps missed measured ones by 0.4 eV on average in chlorides, bromides and chalcogenides, and 1 in oxides. MnF₂'s is over 3 eV too narrow. The DFT code calculates the states, their responses and each U and V. Our own scripts take means, gaps and orbitals' shares from its outputs, and the middle of any V that it gives only as a range.", "caveats": ["U and V are calculated, but the orbitals on which they act were chosen here partly for giving gaps nearer to some measured ones, perhaps including this crystal's."]}, "notes": ["The DFT code calculated U and V by linear response in r²SCAN, without spin and with no atom moved, and repeated that until they were self-consistent."], "values": {"mean_U_by_linear_response_in_r²SCAN_in_eV": 2.77, "mean_V_to_the_ligands_by_linear_response_in_r²SCAN_in_eV": 0.68, "band_gap_by_r²SCAN+U+V_in_eV": 3.73, "band_gap_by_r²SCAN+U_with_its_own_U_and_no_V_in_eV": 3.73, "largest_moment_of_an_atom_by_r²SCAN+U+V_in_μB": 0}, "structure": {"origin_choice": 2, "cell": {"a": 8.987, "c": 13.429}, "sites": [["Na", "4c", 0.25, 0.25, 0.25], ["Y", "4a", 0.25, 0.25, 0], ["Te", "16k", 0.0343, 0.5574, 0.1208], ["O", "8j", 0.5473, 0.5473, 0.25], ["O", "16k", 0.0299, 0.1245, 0.9477], ["O", "16k", 0.0936, 0.1695, 0.3716]], "relaxed_in": "r²SCAN", "starting_structure": "a measured one from the Crystallography Open Database"}, "notes_on_the_results": {"notes": ["U: Y 2.77 eV. V: Y–O 0.73 eV at 2.34 Å and 0.63 eV at 2.38 Å.", "Raising the d levels of one Y atom drives electrons out of its shell at 0.153 per eV with the potential held, and at 0.112 once the other electrons have responded. U is roughly the difference of those two rates' reciprocals.", "Occupations of the natural d orbitals, out of 1: Y, 1.14 electrons, 0.14 × 2, 0.11 × 2, 0.07 of each spin.", "Band gap: U and V give 3.73 eV, the same U alone gives 3.73 eV, and plain r²SCAN gives 3.74 eV.", "Within 0.3 eV of the k-mesh's band edges, the valence band is 74% O p and 12% Te p, and the conduction band 72% Te p, 6% O p and 21% other orbitals. Here d is counted on the 2+ ions' orbitals, and the other orbitals are all the rest, such as s bands and the other cations' empty shells."]}, "run_times": {"this_calculation": ["r²SCAN+U+V self-consistent Hubbard parameters by DFPT with ground states and bands (64 atoms, 2 k-points, 2-point q-mesh): 23 min on 60 vCPUs (AMD EPYC)."]}}